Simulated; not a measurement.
{"formula": "Y3Rh4Si4", "space_group": "Immm", "property": "optical response and colour of a metal", "method": {"name": "r²SCAN", "program": "dft", "known_error": "In our tests on 21 metals, its reflectance near 633 nm missed the measured one by 4 percentage points in the median, but by 19 to 28 in copper, TiN and AuAl₂, and in an earlier test by 38 in VN."}, "notes": ["The spectrum is that of independent particles, without local fields or spin–orbit coupling. The free electrons' damping isn't calculated, but taken as 0.1 eV. The transitions between bands are smeared by 0.1 eV, and their lifetimes, which would smooth peaks and dips, are left out.", "A reflectance is a flat surface's at normal incidence, and the colour is that of its mirror reflection in daylight. They and ε are means over polarisations. The film is free-standing and has that mean ε, and the sunlight is AM1.5G. The sphere is far smaller than the wavelength, and a value for a range is a mean over photon energy.", "The lowest plasmon is taken as the first energy at which ε₁ rises through zero with an ε₂ under 2, or under 5 if that zero is sharp. The strongest peak of energy loss can lie far higher. Over 8 eV ε₁ often grazes zero, so the plasmon can be many eV wide, and another zero could have counted. Its energy hasn't been tested against measurement."], "structure": {"cell": {"a": 4.014, "b": 4.07, "c": 24.139}, "sites": [["Y", "2a", 0, 0, 0], ["Y", "4j", 0.5, 0, 0.3557], ["Rh", "4i", 0, 0, 0.2497], ["Rh", "4j", 0.5, 0, 0.0988], ["Si", "4i", 0, 0, 0.4513], ["Si", "4j", 0.5, 0, 0.1972]], "relaxed_in": "r²SCAN", "starting_structure": "a guess, made by putting other elements into another crystal's structure, and relaxing or resizing it with learned potentials"}, "values": {"unscreened_plasma_energy_of_free_electrons_eV": 3.29, "least_unscreened_plasma_energy_over_polarisations_eV": 2.39, "polarisation_of_plasmon_and_onset": "along a", "lowest_plasmon_eV": 17.16, "interband_onset_eV": null, "reflectance_percent": {"450 nm": 43, "550 nm": 51, "633 nm": 60, "650 nm": 60}, "permittivity_at_633_nm": {"ε1": -5.8, "ε2": 14}, "interband_ε2": {"0.5 eV": 88, "0.75 eV": 57, "1 eV": 45, "1.25 eV": 28, "1.5 eV": 20, "2 eV": 13, "3 eV": 8.8, "5 eV": 7.4}, "plasmonic_quality_−ε1/ε2_at_633_nm": 0.41, "colour_CIELAB": {"L*": 77, "a*": 4, "b*": 10, "C*": 11}, "sunlight_absorbed_by_an_opaque_piece_percent": 41, "daylight_through_a_10_nm_film_percent": 36, "width_of_hyperbolic_range_eV": 0.0, "absorption_of_a_small_sphere_in_water_um2_per_um3": {"400 to 700 nm": 22, "700 to 1350 nm": 5.2}, "mean_interband_ε2_from_800_to_2500_nm": 45}, "ground_state": {"method": "r²SCAN", "program": "dft", "energy_above_hull_meV_per_atom": 20, "magnetic_order": "none"}, "notes_on_the_results": {"notes": ["The free electrons' plasma energy is 3.29 eV (3.8 along a, 3.5 along b and 2.4 along c). The plasmon is given for light polarised along a, where the crystal conducts best. That polarisation's ε₁ first rises through zero at 1.08 eV, but with an ε₂ of 24 that is too damped to count as a plasmon. The lowest zero that is sharp, or has little loss, is the plasmon at 17.16 eV.", "For light polarised along a, the ε₂ of the transitions between bands is already over 1 at 0.3 eV, the lowest energy that is looked at, so no onset is given. A clear window, in which it stays under 1 just above the plasmon, is looked for only where the plasmon lies under 5 eV.", "At 633 nm, by axis, ε is −0.04 + 16i along a, −6.0 + 15i along b and −11 + 11i along c. Depending on the polarisation, it reflects 50% along a, 58% along b and 70% along c, a contrast of 19 points by the unrounded values.", "The absorption of a small sphere of it in water has no strong, clear peak between 0.5 and 5 eV, but rises to 50 μm² per μm³ by 5 eV. The sphere's plasmon needs ε₁ near −3.5 and a small ε₂.", "From 6.20 eV to 7.63 eV, ε₁ is negative for one polarisation and positive for another, and that is the widest of several such stretches. But to count as hyperbolic it has to be larger in size than ε₂ in both, and no such range is 0.05 eV wide. Within that stretch it comes nearest at 6.36 eV, where ε is 0.83 + 6.5i along a, 0.95 + 6.3i along b and −1.4 + 7.6i along c."]}, "run_times": {"this_property": ["r²SCAN single point with independent-particle optics (11 atoms, 324 k-points, 162-point k-mesh for the optics, 155 bands, k·p interpolation between the k-points): 2.9 min on 4 vCPUs (AMD EPYC)."]}}